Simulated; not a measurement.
{"formula": "Rb2TlAg2Br7", "space_group": "I4/mmm", "property": "band gap", "method": {"name": "HSE06, without phonons or spin–orbit coupling, but for the values that name the coupling", "program": "dft", "known_error": "In our tests HSE06 closed several narrow gaps, of up to 0.3 eV, and an optical one of 0.75 eV. A zero can also be false where the real crystal has a lower symmetry."}, "notes": ["The calculation keeps the crystal's symmetry, so it could miss a gap that needs orbitals or charges to order, or atoms to pair."], "caution": "The crystal's structure or ground state is in some doubt; see the notes after the results.", "values": {"band_gap_eV": 0.0, "band_gap_with_spin_orbit_eV": 0.0}, "structure": {"cell": {"a": 5.308, "c": 27.083}, "sites": [["Rb", "4e", 0, 0, 0.1783], ["Tl", "2a", 0, 0, 0], ["Ag", "4e", 0, 0, 0.4022], ["Br", "2b", 0, 0, 0.5], ["Br", "4e", 0, 0, 0.3033], ["Br", "8g", 0, 0.5, 0.0911]], "relaxed_in": "r²SCAN+rVV10", "starting_structure": "a calculated one from the Alexandria database"}, "ground_state": {"method": "r²SCAN+rVV10", "program": "dft", "energy_above_hull_meV_per_atom": 34, "band_gap_eV": 0.0, "band_gap_with_spin_orbit_eV": 0.0, "magnetic_order": "none"}, "notes_on_the_results": {"notes": ["When HSE06 is made self-consistent with spin–orbit coupling, there is still no gap.", "The remaining notes are on the crystal's structure and ground state.", "In our runs, under 1% of the halogen-rich crystals that began from a measured structure were metals without moments. So the real crystal may distort, split its valences or take moments, and have a gap, though HSE06 seldom opened one in such a metal's own structure."]}, "run_times": {"this_property": ["HSE06 single point with band energies (12 atoms, 49 k-points, bands at 5 k-points): 45 s on 16 vCPUs (Intel Xeon).", "HSE06 single point (12 atoms, 49 k-points): 26 s on 16 vCPUs (Intel Xeon).", "r²SCAN+SOC single point with band energies (12 atoms, 100 k-points, with a search for the band edges over many further k-points): 36 s on 16 vCPUs (Intel Xeon).", "HSE06+SOC single point with band energies (12 atoms, 49 k-points, bands at 3 k-points): 4.0 min on 32 vCPUs (Intel Xeon).", "r²SCAN single point, 2 runs (12 atoms): 11 s (25 k-points) and 32 s (256 k-points) on 4 vCPUs (Intel Xeon).", "r²SCAN single point with band energies (12 atoms, 128 k-points, bands at 91 k-points): 22 s on 16 vCPUs (Intel Xeon).", "Together these used 2.8 vCPU-hours."]}}